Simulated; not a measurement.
{"formula": "La2Sc4Si3O2", "space_group": "I4/mmm", "property": "Bader charges", "method": {"name": "r²SCAN, with Bader's analysis of the density", "program": "our DFT code", "known_error": "In our tests on over 100 crystals, our DFT code's and VASP's mean charges of an element differed by 0.01 e in the median, and by about 0.3 e at most, in perchlorates, where our DFT code's match a calculation with all the electrons."}, "notes": ["Sites are numbered by element in the order of the structure's list, and are given only where an element's atoms differ by 0.05 e or more.", "A Bader charge is not an oxidation state: in a salt it's usually smaller, and in an alloy it also counts how the atoms share the space.", "Our own script averages the atoms' charges, and gives any maximum of the density on a bond between two like atoms of a non-metal or metalloid to those atoms.", "Electrons between the atoms, as in an electride, count as an atom's unless the density has a maximum there.", "The remaining notes are on the crystal's structure and ground state.", "r²SCAN can give a metal moments that are too large, or that the real one lacks, and can choose the wrong order."], "values": {"mean_charges_e": {"La": 1.37, "Sc": 1.61, "Si": -2.09, "O": -1.46}, "charges_of_unlike_sites_e": {"Si1": -2.15, "Si2": -2.06}, "mean_basin_volumes_Å3": {"La": 25.0, "Sc": 11.0, "Si": 32.9, "O": 13.4}}, "structure": {"cell": {"a": 4.307, "c": 23.643}, "sites": [["La", "4e", 0, 0, 0.3049], ["Sc", "8g", 0, 0.5, 0.0761], ["Si", "2a", 0, 0, 0], ["Si", "4e", 0, 0, 0.1608], ["O", "4e", 0, 0, 0.4164]], "relaxed_in": "r²SCAN", "starting_structure": "a calculated one from the Alexandria database"}, "ground_state": {"method": "r²SCAN", "program": "our DFT code", "energy_above_hull_meV_per_atom": 37, "magnetic_order": "ferromagnetic", "kind_of_order_is_decided_in_this_method": false}, "run_times": {"this_property": ["Our DFT code, r²SCAN single point with Bader charges (11 atoms, 512 k-points, spin-polarised): 25 s on 16 vCPUs (AMD EPYC)."]}}